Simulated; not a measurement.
{"formula": "AgZnF3", "space_group": "Pm-3m", "property": "quasiparticle band gap", "method": {"name": "G₀W₀ from r²SCAN with the DFT code's correction for the incomplete basis and the self-energy's off-diagonal terms, without phonons or spin–orbit coupling, but for the values that name the coupling", "program": "The DFT code, with the basis correction and the off-diagonal terms from", "known_error": "In our tests on 29 compounds of Ag, G₀W₀ from r²SCAN with the basis correction and the self-energy's diagonal alone missed 16 measured band gaps by 0.2 eV on average (by 7% in the median) and by 0.4 at worst, and was too wide in 4 and too narrow in 12. It lay from 0.27 eV below to 0.70 eV above the 13 measured optical gaps, which excitons can lower, and differed from them by 9% in the median. Spin–orbit coupling was included in those tests. This record also has the off-diagonal terms, which usually narrow the gaps of Zn's oxides. With them, we have no test against measurement on like compounds."}, "notes": ["For the gap with spin–orbit coupling, each band edge is moved as the coupling moves it in r²SCAN.", "Excitons absorb light below this gap: in our calculations on halides by 0.1 eV in a network with a narrow gap, as in PbI₂, and by 0.5 to 2.3 eV where the gap is wide or the complexes are separate, as in NaCl, LiF and Cs₂TiBr₆.", "The remaining notes are on the crystal's structure and ground state.", "A real form can lie above another if it is made at high pressure or temperature. DFT can also misrank two forms, as r²SCAN puts rutile above anatase, and hcp Co above bcc."], "values": {"band_gap_eV": 5.5, "gap_type": "indirect", "valence_top_at": "R", "conduction_bottom_at": "Γ", "least_direct_gap_eV": 6.48, "least_direct_gap_at": "Γ", "numerical_error_eV": 0.37, "quasiparticle_weight_at_valence_top": 0.79, "quasiparticle_weight_at_conduction_bottom": 0.86, "gap_between_the_same_states_in_r²SCAN_eV": 2.04, "gap_between_the_same_states_with_bare_exchange_eV": 15.0, "band_gap_with_spin_orbit_eV": 5.49, "least_direct_gap_with_spin_orbit_eV": 6.25}, "structure": {"cell": {"a": 3.984}, "sites": [["Ag", "1a", 0, 0, 0], ["Zn", "1b", 0.5, 0.5, 0.5], ["F", "3c", 0, 0.5, 0.5]], "relaxed_in": "r²SCAN", "starting_structure": "a calculated one from the Materials Project"}, "ground_state": {"method": "r²SCAN", "program": "dft", "energy_above_hull_meV_per_atom": 33, "band_gap_eV": 2.04, "magnetic_order": "none"}, "notes_on_the_results": {"notes": ["On 128 k-points, with the screening and the empty bands cut off at 100 eV, G₀W₀'s gap is an unconverged 4.72 eV between the two states that form the edges with the basis correction, but before the bands mix. Extrapolating the mesh, from 32 and 128 points, changes that by −0.01 eV. The DFT code's own correction for the incomplete basis, taken from two further runs on that finer mesh, one without it and one with it and with the program's own choice of bands and screening cutoff, changes it by +0.93 eV. The self-energy's off-diagonal terms, which let the bands mix, are from one more run on that mesh, and change the gap by −0.15 eV. The numerical error is about ±0.37 eV, mostly from the basis. The basis's share of that error isn't measured for this crystal, but is taken as 40% of the correction, and at least 0.25 eV. That of the mixing isn't estimated, and is left out.", "G₀W₀ more than doubles r²SCAN's gap, so it depends more than usual on that start. In our tests on 14 such crystals (with an extrapolated basis), a start from HSE06 gave 0.1 to 1.3 eV more, with a median of 0.45.", "Where r²SCAN mixes Zn's filled 3d levels into the valence top, the off-diagonal terms can undo part of that and raise the top, though no second code has checked by how much.", "The weights Z, the gaps between the same states and any remark on the bands' order are for the states before they mix.", "The compact d levels of Ag and Zn converge very slowly with the basis in GW, so where they form a band edge, the gap rests on the DFT code's correction for that basis, and may be off by a few tenths of an eV. Its accuracy isn't established for Zn, where the error may be larger.", "Spin–orbit coupling changes r²SCAN's gap by under 0.02 eV.", "The quasiparticle equation is linearised, but for the off-diagonal terms' effect, which is the difference between its roots with and without them. The weights Z are from the runs without the basis correction.", "The DFT code gives the quasiparticle levels and their correction for the basis, and our own scripts extrapolate them in k-points and interpolate them onto a denser mesh of k-points.", "The remaining notes are on the crystal's structure and ground state.", "The crystal lies 33 meV per atom above another structure of this formula, one built by analogy in space group R-3c."]}, "run_times": {"this_property": ["G₀W₀@r²SCAN quasiparticle energies with their ground state, 2 runs (5 atoms, 170 bands, 100 eV screening cutoff): 6 s (32 k-points) and 14 s (128 k-points) on 4 vCPUs (AMD EPYC).", "r²SCAN single point with band energies (5 atoms, 128 k-points, bands at 8 k-points): 5 s on 4 vCPUs (AMD EPYC).", "G₀W₀@r²SCAN quasiparticle energies without the basis correction, with their ground state (5 atoms, 128 k-points, 170 bands, 100 eV screening cutoff): 37 s on 4 vCPUs (Intel Xeon).", "G₀W₀@r²SCAN quasiparticle energies with the basis correction, with their ground state (5 atoms, 128 k-points, 129 bands, 100 eV screening cutoff): 39 s on 4 vCPUs (Intel Xeon).", "G₀W₀@r²SCAN quasiparticle energies with the basis correction and off-diagonal terms, with their ground state (5 atoms, 128 k-points, 129 bands, 100 eV screening cutoff): 40 s on 4 vCPUs (Intel Xeon).", "r²SCAN+SOC single point with band energies (5 atoms, 128 k-points, with a search for the band edges over many further k-points): 8 s on 4 vCPUs (AMD EPYC).", "Together these used 9.9 vCPU-minutes."]}}